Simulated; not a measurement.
{"subject": "A step of wet etching: the Sn–O bond of Sn(OH)F₂–OSn(OH)₃, attacked in water by water, with 3 further water molecules", "context": "The cluster is a free molecule that stands for one site of SnO₂, with no lattice to hold it. A metal starts with at most four neighbours here, fewer than it has in many solids, and so may react far more easily than its film. Its levels include its uptake of water, which is taken to be fast, so they aren't like for like with a nonmetal's. It can take up only the case's own few waters, which it shares with any second metal, so it may still have too few. The etchant is met in rinses and every aqueous bath. Clusters and etchants are crossed systematically, so this needn't be a workable etch, and one step's rate isn't a film's etch rate.", "cluster_smiles": "[OH][Sn]([OH])([OH])[O:2][Sn:1]([OH])([F])[F]", "etchant_smiles": "[OH2:3]", "numbered_atoms": "1 is the centre, 2 leaves it, and 3 or an atom like it attacks. Protons on N, O, S and halogens are free to move, so the names are of the starting forms.", "total_charge": 0, "method": {"search": "A learned potential (OrbMol-v2), with a correction for the solvent that we fitted to DFT, searched at random for the complexes, intermediates and saddles, with protons passing directly or by way of the other molecules. It kept only paths on which the named etchant breaks the named bond, though a water may bind the centre too, and which leave the cluster's other bonds whole. So an attack by another of the molecules, on another bond or on a capping group may be faster. It also left out structures with a further bridge to a metal, which can be much lower. Most of that search ran on a quicker network that we taught to copy the potential, which then refined the lowest. A second search tried more of the waters on each metal, and other ways of sharing them and their protons, at the minima and saddles of the likelier paths, and a third did so again at those that then seemed to decide the barrier. DFT converged those that seemed clearly lower, and ωB97M-V chose among them. B3LYP-D4 binds each of a metal's ligands about 10 kJ/mol more weakly than ωB97M-V. That, and its liking for H₃O⁺, were then allowed for in choosing those forms, the paths and the side wells. All structures are closed shells, so no path by way of radicals, or of the solid's own electrons and holes, was searched.", "structures_and_vibrations": "B3LYP-D4 in PySCF, in a C-PCM continuum of water with SMD's radii (but at least 2 Å for metals), then converged the lowest candidates, followed each saddle downhill to both its ends by relaxations in short steps, and gave the vibrations, by differences of its forces. Its basis is def2-SVP on H to F, and def2-TZVP on heavier atoms without the main groups' f functions, with diffuse functions on N, chalcogens and halogens. Every structure, vibration and energy here is from DFT or beyond. ", "energies": "Final energies are single points by PySCF, in the def2-TZVPD basis with density fitting, in SMD's continuum of water at 25 °C, with SMD18's radii for Br and I and at least 2 Å for each metal. Elements past Kr have def2's scalar-relativistic core potentials, and there is no other relativity, no spin–orbit coupling and no counterpoise correction. The second continuum is C-PCM, with 1.2 times the van der Waals radii (1.32 Å for H, and at least 2.4 Å for metals) and no surface tensions. The values in a vacuum are on the same structures. There most ions with two or more negative charges don't bind their last electrons, which only the basis holds in. CCSD(T) is a composite estimate of its basis limit in a vacuum, with ωB97M-V's solvation energy added: Hartree–Fock in quadruple zeta, MP2's correlation extrapolated from triple and quadruple zeta (both by PySCF), and Psi4's DLPNO-CCSD(T) less its local MP2 in triple zeta, with its normal cut-offs, but for a tight one on pairs and looser ones on triples. The bases are jun-cc-pV(n+d)Z for H, B to F and Al to Cl, cc-pwCVnZ for the d block, and aug-cc-pwCVnZ less its highest diffuse shell for the heavier p block, with core potentials from Cu on. The d block's outer cores and the heavier p block's d shells are correlated, and other cores are frozen. On 14 small reactions of ours, the local approximation was 0.014 eV (0.6% of their mean size) from canonical CCSD(T) on average, and at most 0.04 eV (3%), and bound every complex a little too weakly.", "charges_and_bond_orders": "Charges, Wiberg's bond orders (both in intrinsic atomic orbitals) and frontier levels are ωB97M-V's in SMD. Atoms are numbered by their lines in that point's own structure, and angles are in degrees.", "free_energies": "A free energy adds to each method's energy the zero-point and thermal terms of a rigid rotor and harmonic oscillator, with Grimme's free-rotor entropy for soft modes, at 1 mol/L. Each state is the lowest arrangement that was found for it, with no symmetry number or entropy of conformers, so values are for one bond. Changes of conformer and of hydrogen bonds, the moves of protons away from an intermediate's centre or within the reactants' and products' complexes, and a metal's uptake of water are all taken to be fast.", "barriers_and_rates": "The barrier is the largest rise in free energy along the path, from the separate reactants, their complex, or any intermediate that is reached before that rise's top. B3LYP-D4, with estimated thermal terms, judges which minima off the path are so reached. But where such a minimum seemed deep enough to raise the barrier, and its way in lay within about 30 kJ/mol of that top, ωB97M-V at 25 °C settles it for all methods. Every method's barrier is along the path that is lowest by ωB97M-V, which needn't be its own lowest. Rates are Eyring's, with no tunnelling or recrossing. The continuum is that of pure water at 25 °C at every temperature, which is a rough stand-in for a hot or concentrated bath, and its own entropy is counted in the energy. Bringing molecules together costs a gas's entropy here, so a barrier from the separate reactants probably grows too fast with temperature, by roughly 15 kJ/mol in 100 K, and these rates give no reliable activation energy."}, "known_errors": "These calculations missed their check against measurements, in every method. On 31 measured rates of molecules in water, ωB97M-V's barriers are 13 kJ/mol (17%) off on average, which is over a hundredfold in rate. It orders 49 of 53 clearly different pairs of molecules' rates rightly, but its differences are about as far off as the measured ones are large. Against 19 etch rates of Si, Ge and their compounds, each taken as one site's barrier, it's 27 kJ/mol (30%) off, and orders only 16 of 21 clear pairs rightly, so it doesn't predict selectivities. Its 22 activation energies are 30 kJ/mol (51%) too low on average. No molecule tested an oxidation, fluoride's attack on Si, or any bond of Si or Ge but Si–O, and nothing tested HfO₂, ZrO₂, a low-k film or any III–V compound but AlN. For metals, ωB97M-V's barriers are 15 kJ/mol (29%) too low on average for eight exchanges on dissolved Al and Ga. Against nine etch rates of metals' oxides they are 44 (54%) too low, and order only 8 of 14 clear pairs rightly. In our own tests, three new searches in place of the one, with an earlier and less thorough way of following them up, moved 102 barriers by 4 kJ/mol (6%) on average, 13 of them by over 10, and by at most 26. Converging and vibrating the structures again in a triple-zeta basis on every atom moved 21 smaller cases' barriers by 1.2 kJ/mol (1.4%) on average, and by at most 4. The forces leave out the grid's response. Adding it, on a finer grid, moved 34 structures' free energies by 0.3 kJ/mol on average (0.4% of a typical barrier), and by at most 3.", "separate_reactants": {"about": "The zero of every level is the cluster alone at 1 mol/L, and the etchant together with its waters at 13.8 mol/L, which is pure water's 55.3 shared among such clusters, each in the continuum. Its metal has taken up no more water there, so the other levels include any that it then binds.", "cluster": {"centre": "Sn6", "centre's_charge": 2.15, "centre's_neighbours": [{"atoms": "Sn6–O5", "group": "O(Sn), which leaves", "length_ang": 1.95, "bond_order": 0.75, "charge": -1.01, "hydrogen_bonds_accepted": 0}, {"atoms": "Sn6–O7", "group": "OH", "length_ang": 1.96, "bond_order": 0.76, "charge": -0.9, "hydrogen_bonds_accepted": 0, "angle_from_the_leaving_atom": 114}, {"atoms": "Sn6–F8", "group": "F", "length_ang": 1.946, "bond_order": 0.57, "charge": -0.62, "hydrogen_bonds_accepted": 0, "angle_from_the_leaving_atom": 110}, {"atoms": "Sn6–F9", "group": "F", "length_ang": 1.945, "bond_order": 0.58, "charge": -0.62, "hydrogen_bonds_accepted": 0, "angle_from_the_leaving_atom": 110}], "highest_filled_eV": -11.677, "lowest_empty_eV": -0.953}, "etchant_with_its_waters": {"molecules": "4 H₂O", "highest_filled_eV": -11.552}}, "mechanism": "hydrolysis, in which the metal's uptake of water isn't counted as a step of its own", "lowest_path_found": [{"point": "the reactants' complex", "molecules": "Sn₂H₁₂O₉F₂", "free_energy_at_25_C_kJ_per_mol": {"ωB97M-V": -146.6, "PBE0-D3(BJ)": -125.3, "r²SCAN-D4": -156.7, "LC-ωPBE-D3(BJ)": -143.5, "ωB97M-V in C-PCM": -155.8}, "energy_without_thermal_terms_by_ωB97M-V_kJ_per_mol": -207.5, "centre": "Sn6", "centre's_charge": 2.04, "centre's_neighbours": [{"atoms": "Sn6–O5", "group": "OH(Sn), which leaves", "length_ang": 2.13, "bond_order": 0.4, "charge": -0.86, "hydrogen_bonds_accepted": 0}, {"atoms": "Sn6–O7", "group": "OH", "length_ang": 2.015, "bond_order": 0.62, "charge": -0.96, "hydrogen_bonds_accepted": 0, "angle_from_the_leaving_atom": 93}, {"atoms": "Sn6–F8", "group": "F", "length_ang": 2.009, "bond_order": 0.47, "charge": -0.68, "hydrogen_bonds_accepted": 0, "angle_from_the_leaving_atom": 170}, {"atoms": "Sn6–F9", "group": "F", "length_ang": 2.01, "bond_order": 0.47, "charge": -0.68, "hydrogen_bonds_accepted": 0, "angle_from_the_leaving_atom": 88}, {"atoms": "Sn6–O11", "group": "OH", "length_ang": 2.046, "bond_order": 0.53, "charge": -0.88, "hydrogen_bonds_accepted": 1, "angle_from_the_leaving_atom": 87}, {"atoms": "Sn6–O13", "group": "OH₂", "length_ang": 2.187, "bond_order": 0.35, "charge": -0.73, "hydrogen_bonds_accepted": 0, "angle_from_the_leaving_atom": 85}]}, {"point": "saddle 1", "what": "Between the two ends of its descents, Sn6–O5 breaks.", "unstable_mode_per_cm": "60i", "that_mode_mostly_changes": ["O5–Sn6"], "free_energy_at_25_C_kJ_per_mol": {"ωB97M-V": -95.3, "PBE0-D3(BJ)": -77.0, "r²SCAN-D4": -103.4, "LC-ωPBE-D3(BJ)": -90.5, "ωB97M-V in C-PCM": -102.1}, "energy_without_thermal_terms_by_ωB97M-V_kJ_per_mol": -154.8, "centre": "Sn6", "centre's_charge": 2.03, "centre's_neighbours": [{"atoms": "Sn6–O5", "group": "OH(Sn), which leaves", "length_ang": 3.107, "bond_order": 0.05, "charge": -0.89, "hydrogen_bonds_accepted": 1}, {"atoms": "Sn6–O7", "group": "OH", "length_ang": 1.992, "bond_order": 0.67, "charge": -0.94, "hydrogen_bonds_accepted": 0, "angle_from_the_leaving_atom": 169}, {"atoms": "Sn6–F8", "group": "F", "length_ang": 2.069, "bond_order": 0.38, "charge": -0.64, "hydrogen_bonds_accepted": 1, "angle_from_the_leaving_atom": 81}, {"atoms": "Sn6–F9", "group": "F", "length_ang": 2.02, "bond_order": 0.46, "charge": -0.69, "hydrogen_bonds_accepted": 0, "angle_from_the_leaving_atom": 97}, {"atoms": "Sn6–O11", "group": "OH", "length_ang": 1.988, "bond_order": 0.68, "charge": -0.95, "hydrogen_bonds_accepted": 0, "angle_from_the_leaving_atom": 60}, {"atoms": "Sn6–O12", "group": "OH", "length_ang": 2.019, "bond_order": 0.58, "charge": -0.86, "hydrogen_bonds_accepted": 1, "angle_from_the_leaving_atom": 75}]}, {"point": "the products' complex", "molecules": "SnH₆O₄F₂ + SnH₆O₅", "free_energy_at_25_C_kJ_per_mol": {"ωB97M-V": -113.9, "PBE0-D3(BJ)": -102.0, "r²SCAN-D4": -126.1, "LC-ωPBE-D3(BJ)": -114.1, "ωB97M-V in C-PCM": -120.3}, "energy_without_thermal_terms_by_ωB97M-V_kJ_per_mol": -176.7, "centre": "Sn6", "centre's_charge": 2.05, "centre's_neighbours": [{"atoms": "Sn6–O5", "group": "OH(Sn), which leaves", "length_ang": 4.124, "bond_order": 0, "charge": -0.87, "hydrogen_bonds_accepted": 1}, {"atoms": "Sn6–O7", "group": "OH", "length_ang": 2.009, "bond_order": 0.63, "charge": -0.95, "hydrogen_bonds_accepted": 0}, {"atoms": "Sn6–F8", "group": "F", "length_ang": 2.007, "bond_order": 0.47, "charge": -0.68, "hydrogen_bonds_accepted": 0}, {"atoms": "Sn6–F9", "group": "F", "length_ang": 2.007, "bond_order": 0.47, "charge": -0.68, "hydrogen_bonds_accepted": 0}, {"atoms": "Sn6–O11", "group": "OH₂", "length_ang": 2.179, "bond_order": 0.34, "charge": -0.73, "hydrogen_bonds_accepted": 0}, {"atoms": "Sn6–O12", "group": "OH₂", "length_ang": 2.175, "bond_order": 0.35, "charge": -0.73, "hydrogen_bonds_accepted": 0}, {"atoms": "Sn6–O13", "group": "OH", "length_ang": 2.026, "bond_order": 0.56, "charge": -0.87, "hydrogen_bonds_accepted": 1}]}], "barrier": {"at_25_C_kJ_per_mol": {"ωB97M-V": 51.3, "PBE0-D3(BJ)": 48.3, "r²SCAN-D4": 53.2, "LC-ωPBE-D3(BJ)": 53.0, "ωB97M-V in C-PCM": 53.7}, "range_over_the_methods_kJ_per_mol": 5.4, "that_range_as_percent_of_ωB97M-V's_barrier": 11, "by_ωB97M-V_it_runs": "from the reactants' complex to saddle 1", "its_parts_by_ωB97M-V_kJ_per_mol": {"energy_in_a_vacuum": 71.5, "the_continuum": -18.7, "zero_point_energy": -1.4, "thermal_enthalpy": -0.6, "minus_T_times_entropy": 0.6}, "the_same_rise_by_the_structures'_B3LYP-D4_kJ_per_mol": 53.2}, "rates": [{"celsius": 25, "barrier_by_ωB97M-V_kJ_per_mol": 51.3, "log10_of_the_rate_per_second_in_pure_water": {"ωB97M-V": 3.8, "PBE0-D3(BJ)": 4.3, "r²SCAN-D4": 3.5, "LC-ωPBE-D3(BJ)": 3.5, "ωB97M-V in C-PCM": 3.4}}, {"celsius": 80, "barrier_by_ωB97M-V_kJ_per_mol": 51.6, "log10_of_the_rate_per_second_in_pure_water": {"ωB97M-V": 5.2, "PBE0-D3(BJ)": 5.7, "r²SCAN-D4": 4.9, "LC-ωPBE-D3(BJ)": 5.0, "ωB97M-V in C-PCM": 4.9}}, {"celsius": 160, "barrier_by_ωB97M-V_kJ_per_mol": 52.2, "log10_of_the_rate_per_second_in_pure_water": {"ωB97M-V": 6.7, "PBE0-D3(BJ)": 7.0, "r²SCAN-D4": 6.4, "LC-ωPBE-D3(BJ)": 6.5, "ωB97M-V in C-PCM": 6.4}}], "net_reaction": {"about": "That bond's reaction with the neutral reagent, between separate molecules in the continuum with no explicit water, each at 1 mol/L but for water, which is pure. Against eight measured equilibria, ωB97M-V's net reactions are 28 kJ/mol (109%) too favourable for the four in which HF replaces a borate's OH, and 6 (47%) off on average for the rest.", "smiles": "O + [OH][Sn]([OH])([OH])[O][Sn]([OH])([F])[F] >> [OH][Sn]([OH])([F])[F] + [OH][Sn]([OH])([OH])[OH]", "free_energy_at_25_C_kJ_per_mol": {"ωB97M-V": -14.3, "PBE0-D3(BJ)": -13.3, "r²SCAN-D4": -12.8, "LC-ωPBE-D3(BJ)": -13.9, "CCSD(T)": -9.2, "ωB97M-V in C-PCM": -11.8}, "energy_without_thermal_terms_by_ωB97M-V_kJ_per_mol": 19.0}, "starts_in_the_search": 13171, "series": ["M(OH)F₂–OM(OH)₃, in which what changes is the element M", "Sn(OH)F₂–OSn(OH)₃ with each etchant"], "structures_ang": {"the separate cluster": ["O -2.413 0.898 -1.633", "Sn -1.031 -0.276 -0.866", "O -1.092 -1.823 -2.082", "O -1.227 -0.654 1.080", "O 0.736 0.644 -0.894", "Sn 1.937 0.837 0.630", "O 1.206 0.173 2.323", "F 3.650 0.002 0.233", "F 2.520 2.685 0.798", "H -2.528 1.710 -1.109", "H -0.416 -2.485 -1.855", "H -1.660 -1.507 1.259", "H 0.316 -0.203 2.116"], "the reactants' complex": ["O 0.469 1.980 -0.140", "Sn -0.613 0.897 1.204", "O -0.483 2.373 2.570", "O -1.868 -0.214 2.316", "O -0.694 -0.538 -0.365", "Sn 0.729 -1.491 -1.632", "O -0.096 -3.308 -1.356", "F 2.186 -2.073 -2.886", "F -0.442 -1.030 -3.198", "O -2.418 1.780 0.196", "O 1.924 -1.654 0.021", "O 1.199 -0.097 1.863", "O 1.570 0.512 -1.887", "H 1.028 2.643 0.296", "H -0.957 2.137 3.383", "H -1.967 -1.110 1.957", "H -0.692 -3.532 -2.088", "H 1.102 -0.588 2.697", "H -3.186 1.928 0.777", "H -2.255 2.625 -0.259", "H 1.558 -0.766 1.146", "H 2.867 -1.580 -0.194", "H -1.567 -0.958 -0.439", "H 1.433 0.883 -2.775", "H 1.173 1.183 -1.210"], "saddle 1": ["O 1.393 -2.704 -1.360", "Sn 1.332 -1.000 -0.302", "O 1.913 -2.185 1.512", "O -0.700 -1.700 0.161", "O 0.819 0.480 0.956", "Sn -1.848 2.023 0.558", "O -3.712 2.723 0.526", "F -2.459 0.133 -0.018", "F -1.123 3.877 0.902", "O 3.212 -0.324 -0.558", "O -1.335 1.352 2.357", "O -0.957 2.064 -1.253", "O 0.499 0.107 -1.965", "H 2.287 -2.861 -1.706", "H 1.744 -3.142 1.457", "H -0.978 -2.472 -0.361", "H -4.350 2.011 0.354", "H 3.705 -0.873 -1.188", "H -1.426 -1.007 0.076", "H 1.512 -1.883 2.347", "H -0.495 0.871 2.190", "H -0.467 2.895 -1.372", "H 1.523 1.147 1.004", "H 0.019 -0.426 -2.622", "H -0.108 0.897 -1.695"], "the products' complex": ["O 2.819 2.119 1.525", "Sn 1.012 1.229 1.716", "O 0.679 1.944 3.542", "O -0.903 0.240 2.054", "O 1.579 -0.666 1.314", "Sn -1.195 -1.511 -1.618", "O -0.489 -1.261 -3.482", "F -3.119 -1.549 -2.185", "F -1.053 -3.514 -1.610", "O 0.086 2.058 0.129", "O -1.393 0.650 -1.423", "O 0.906 -1.398 -1.065", "O -1.640 -1.491 0.358", "H 3.225 1.904 0.669", "H 1.396 2.546 3.801", "H -1.656 0.834 2.208", "H -1.181 -1.450 -4.136", "H 1.161 -1.109 -0.120", "H 0.680 2.646 -0.366", "H -0.773 1.181 -0.802", "H -1.384 1.105 -2.282", "H 1.481 -0.919 -1.685", "H 2.546 -0.756 1.369", "H -1.585 -2.379 0.746", "H -1.198 -0.451 1.345"]}, "run_times": ["search by a learned potential (OrbMol-v2) plus a model of solvation (25 atoms): 579 s on 32 vCPUs (AMD EPYC).", "convergence of saddles, with the descents to their ends, by B3LYP-D4 in C-PCM water, in PySCF, 2 runs (25 atoms): 865 to 955 s each on 16 vCPUs (AMD EPYC, Intel Xeon).", "relaxation of the lowest candidates by B3LYP-D4 in C-PCM water, in PySCF, 3 runs (25 atoms): 392 to 591 s each on 16 vCPUs (AMD EPYC, Intel Xeon).", "search by a learned potential (OrbMol-v2) plus a model of solvation, 5 runs (12 to 25 atoms): 67 to 725 s each on 16 vCPUs (AMD EPYC, Intel Xeon).", "vibrations by B3LYP-D4 in C-PCM water, in PySCF, 3 runs (25 atoms): 577 to 996 s each on 32 vCPUs (AMD EPYC, Intel Xeon).", "def2-TZVPD single points in PySCF, in four functionals in SMD water, and in ωB97M-V also in C-PCM and a vacuum, 5 runs (25 atoms): 638 to 989 s each on 8 vCPUs (AMD EPYC, Intel Xeon).", "relaxation of the lowest candidates by B3LYP-D4 in C-PCM water, in PySCF (13 atoms): 306 s on 8 vCPUs (AMD EPYC).", "vibrations by B3LYP-D4 in C-PCM water, in PySCF (13 atoms): 202 s on 16 vCPUs (AMD EPYC).", "relaxation of the lowest candidates by B3LYP-D4 in C-PCM water, in PySCF, 4 runs (3 to 12 atoms): 17 to 133 s each on 4 vCPUs (AMD EPYC).", "vibrations by B3LYP-D4 in C-PCM water, in PySCF, 4 runs (3 to 12 atoms): 7 to 235 s each on 4 vCPUs (AMD EPYC, Intel Xeon).", "search by a learned potential (OrbMol-v2) plus a model of solvation, 3 runs (3 to 9 atoms): 10 to 190 s each on 4 vCPUs (AMD EPYC).", "def2-TZVPD single points in PySCF, in four functionals in SMD water, and in ωB97M-V also in C-PCM and a vacuum, 5 runs (3 to 13 atoms): 18 to 385 s each on 4 vCPUs (AMD EPYC)."]}